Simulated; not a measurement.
{"formula": "PbMnIrO6", "space_group": "P-31c", "property": "Mössbauer parameters", "of": {"nucleus": "193Ir"}, "method": {"name": "r²SCAN", "program": "dft", "known_error": "These runs use the DFT code's usual PAW data, as the ground state did."}, "notes": ["The hyperfine field rests on the calculated magnetic order, leaves out its orbital and dipolar parts, which can be as large, and isn't given as a value. It has hardly been tested at this nucleus, and may be several times off.", "Spin–orbit coupling is left out, which can move the gradients at and beside Pb and Ir. In our tests it moved some heavy elements' by next to nothing, and Bi's in Bi₂Se₃ by over half.", "The gradients are those of the magnetic state, whose order, uneven filling of the orbitals or slight distortion can give a site a gradient or an asymmetry that the structure's symmetry forbids.", "The gradient at Ir depends on how its open d shell is filled, which spin–orbit coupling, left out here, can change. In our tests on four salts of Fe with nearly degenerate d orbitals, the splittings were mostly 1.6 to 3 times too large.", "The remaining notes are on the crystal's structure and ground state.", "With spin–orbit coupling a gap in r²SCAN+U is usually too narrow, so it needn't be nearer the real one than the gap without.", "The magnetic orders were compared without spin–orbit coupling, which is strong on Ir, and can change which is lowest.", "r²SCAN+U can choose the wrong magnetic order, or give one to a crystal that really has none."], "caution": "The crystal's structure or ground state is in some doubt; see the notes after the results.", "structure": {"cell": {"a": 5.102, "c": 10.427}, "sites": [["Pb", "2b", 0, 0, 0], ["Mn", "2c", "1/3", "2/3", 0.25], ["Ir", "2d", "2/3", "1/3", 0.25], ["O", "12i", 0.0047, 0.3801, 0.1492]], "relaxed_in": "r²SCAN+U (U = 1.7 eV on Mn)", "starting_structure": "a calculated one from the Alexandria database"}, "values": {"sites": {"Ir": {"isomer_shift_mm_per_s": 0.59, "quadrupole_splitting_mm_per_s": 1.82, "Vzz_1e21_V_per_m2": 11.8, "asymmetry": 0, "Vzz_axis": "along c", "contact_hyperfine_field_T": null}}}, "ground_state": {"method": "r²SCAN+U", "program": "dft", "energy_above_hull_meV_per_atom": 31, "magnetic_order": "antiferromagnetic"}, "notes_on_the_results": {"notes": ["The parameters are for atoms at rest. Velocities are for the γ ray of 73 keV. They are calculated without the U, on the structure and in the magnetic order that r²SCAN+U gave. The splitting has the sign of eQVzz, for the ground level's tabulated quadrupole moment Q of +751 mb (Stone, IAEA, INDC(NDS)-0833, 2021).", "At Ir the calculation gives a contact hyperfine field of size 100.9 T.", "By Löwdin's projections in the DFT code, Ir's d orbitals hold 6.61 electrons, and dxy + dx²−y² − (dxz + dyz)/2 − dz² is +0.05, with z along the axis of Vzz. These counts move charge from anions to cations, so they compare only between sites with like neighbours, and to about 0.03 electron. A positive imbalance makes Vzz more positive, but uneven p orbitals, which aren't counted, often outweigh it.", "The isomer shift is against Ir metal, from the density at the nucleus by a straight line that is fitted to the measured shifts of 7 sites. So few sites make the known error itself unsure, and five of them are complex ions, which we calculated in salts of our own choice.", "The remaining notes are on the crystal's structure and ground state.", "The electrons with a U may settle in several states, and this is the lowest that a search found in this cell.", "The crystal has moments on Ir, which has no U, and in our tests on such compounds so narrow a gap in r²SCAN+U was typically a seventh of HSE06's."]}, "run_times": {"this_property": ["r²SCAN single point with electric field gradients (18 atoms, 256 k-points, spin-polarised): 3.0 min on 4 vCPUs (Intel Xeon).", "r²SCAN single point (18 atoms, 48 k-points, spin-polarised): 55 s on 4 vCPUs (Intel Xeon).", "r²SCAN single point, 2 runs (18 atoms, 256 k-points, spin-polarised): 46 to 47 s each on 16 vCPUs (Intel Xeon).", "Together these used 41 vCPU-minutes."]}}